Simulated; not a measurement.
{"formula": "Ti4Ni3", "space_group": "R-3", "property": "electric field gradients and quadrupole couplings", "method": {"name": "r²SCAN", "program": "our DFT code", "known_error": "In our tests on 74 crystals, none a known magnet or with a U, 83 quadrupole couplings lay typically 10% from the measured ones, but small ones can be far off, and in four salts with nearly degenerate d orbitals Fe's Mössbauer splittings were mostly 1.6 to 3 times too large."}, "notes": ["The gradients are for atoms at rest. Vzz is the tensor's principal value of largest size. A coupling is the size of eQVzz/h, for the isotope's tabulated quadrupole moment Q (Stone, IAEA, INDC(NDS)-0833, 2021). A site's number counts its element's sites in the structure's order.", "The gradient at Ni is less sure than the known error says. In our repeats of gradients over 0.3 × 10²¹ V/m² that passed our other checks, our DFT code's and VASP's sizes differed by over a quarter at 17 of 48 sites of Ni and 12 of 44 of Ir, against 4% of all others.", "The gradients are those of the magnetic state, whose order, uneven filling of the orbitals or slight distortion can give a site a gradient or an asymmetry that the structure's symmetry forbids. Where it makes a site's atoms differ, the largest is given. An NQR line leaves out the hyperfine field of that order, which would split it.", "The remaining notes are on the crystal's structure and ground state.", "r²SCAN can give a metal moments that are too large, or that the real one lacks, and can choose the wrong order."], "caution": "Some of these results are doubtful; see the notes after them.", "values": {"sites": {"Ti1": {"Vzz_1e21_V_per_m2": 2.4, "asymmetry": 0.02, "Vzz_axis": "along c (towards a neighbouring Ti)", "isotope": "49Ti", "quadrupole_coupling_size_MHz": 14.3, "highest_NQR_line_MHz": 3.07}, "Ti2": {"Vzz_1e21_V_per_m2": 0.49, "asymmetry": 0.16, "Vzz_axis": "along c (towards a neighbouring Ti)", "isotope": "49Ti", "quadrupole_coupling_size_MHz": 2.95, "highest_NQR_line_MHz": 0.631}, "Ti3": {"Vzz_1e21_V_per_m2": -1.55, "asymmetry": 0.43, "Vzz_axis": "towards a neighbouring Ni", "isotope": "49Ti", "quadrupole_coupling_size_MHz": 9.28, "highest_NQR_line_MHz": 1.95}, "Ni": {"Vzz_1e21_V_per_m2": -1.91, "asymmetry": 0.93, "isotope": "61Ni", "quadrupole_coupling_size_MHz": 7.49, "highest_NQR_line_MHz": 4.25}}}, "structure": {"cell": {"a": 11.403, "c": 5.152}, "sites": [["Ti", "3a", 0, 0, 0], ["Ti", "3b", 0, 0, 0.5], ["Ti", "18f", 0.0457, 0.2345, 0.2129], ["Ni", "18f", 0.0483, 0.2531, 0.7224]], "relaxed_in": "r²SCAN", "starting_structure": "a calculated one from the Alexandria database"}, "ground_state": {"method": "r²SCAN", "program": "our DFT code", "energy_above_hull_meV_per_atom": 82, "magnetic_order": "antiferromagnetic"}, "notes_on_the_results": {"notes": ["At Ni, a coarser mesh of k-points may change the gradient by up to a quarter, or by 0.04 × 10²¹ V/m² where it is small.", "Where the asymmetry is near 1, Vzz's sign and axis say little."]}, "run_times": {"this_property": ["Our DFT code, r²SCAN single point with electric field gradients, 2 runs (28 atoms, spin-polarised): 7.4 min (140 k-points) and 21 min (280 k-points) on 16 vCPUs (Intel Xeon)."]}}